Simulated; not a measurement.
{"formula": "Y3ScAl8", "space_group": "P3m1", "property": "orbital make-up of the electronic states", "method": {"name": "r²SCAN, with Löwdin's projections of the states", "program": "our DFT code", "known_error": "In our tests on 61 crystals, our DFT code and VASP agreed within 0.05 eV on a centre and 1 point on a share nine times in ten, but another choice of orbitals often changes a share by 10 to 60% of itself, and typically moves a centre by 0.1 eV, or by 0.3 for an early metal's d and 0.7 for a metal's p."}, "notes": ["Our DFT code projects the states on free atoms' orbitals, made orthogonal by Löwdin's method, and our own script averages over energy, so counts and shares are approximate.", "A shell's centre is the mean energy of the middle 80% of its filled states, over all its element's atoms, and its marks are the means around their 10% and 90% points. Its count includes its share of the bonds, so a formally empty shell has one too.", "Energies are from the Fermi level, and states are counted down to −17 eV. A shell may have gaps between its marks, so its centre is a mean and needn't be a level. Weight in a distant band can pull a mark far out, and the centre too.", "Densities of states are of both spins, and are converged to about 5%, except beside narrow peaks and in dips. Those at the Fermi level are averaged over about 0.1 eV, so beside a steep edge they take in its tail.", "The rest of the states lies in shells that aren't named, such as most elements' outer s, or in no orbital, as between the atoms. Most metals' empty p shells aren't projected on, so their neighbours' counts and shares take in part of that weight.", "The d shells of Y and Sc are wide enough to take in part of the neighbours' states, so their weight in the filled states and at the Fermi level can be too high."], "caution": "The crystal's structure or ground state is in some doubt; see the notes after the results.", "values": {"filled_shells": {"Y 4d": {"electrons_per_atom": 2.2, "centre_eV": -1.85, "lower_mark_eV": -5.4, "upper_mark_eV": -0.2}, "Sc 3d": {"electrons_per_atom": 1.8, "centre_eV": -1.3, "lower_mark_eV": -4.3, "upper_mark_eV": -0.1}, "Al 3p": {"electrons_per_atom": 2.3, "centre_eV": -3.13, "lower_mark_eV": -7.1, "upper_mark_eV": -0.7}}, "states_at_the_fermi_level_per_eV_per_atom": 0.57, "mean_states_per_eV_per_atom_in_ranges_from_the_fermi_level": {"−1.5 to 0 eV": 0.55, "−0.3 to 0 eV": 0.64, "0 to 0.3 eV": 0.42, "0 to 1.5 eV": 0.48}, "shares_at_the_fermi_level_percent": {"Y 4d": 41, "Al 3p": 32, "Sc 3d": 17, "the rest": 10}, "states_at_the_fermi_level_per_eV_per_atom_of_its_element": {"Y 4d": 0.94, "Sc 3d": 1.14, "Al 3p": 0.27}}, "structure": {"cell": {"a": 5.479, "c": 9.08}, "sites": [["Y", "1a", 0, 0, 0], ["Y", "1a", 0, 0, 0.3674], ["Y", "1b", "1/3", "2/3", 0.5048], ["Sc", "1b", "1/3", "2/3", 0.8678], ["Al", "1c", "2/3", "1/3", 0.4372], ["Al", "1c", "2/3", "1/3", 0.9347], ["Al", "3d", 0.4963, 0.5037, 0.1825], ["Al", "3d", 0.8368, 0.1632, 0.6894]], "relaxed_in": "r²SCAN", "starting_structure": "a calculated one from the Alexandria database"}, "ground_state": {"method": "r²SCAN", "program": "our DFT code", "energy_above_hull_meV_per_atom": 20, "magnetic_order": "none"}, "notes_on_the_results": {"notes": ["Within 1.5 eV of the Fermi level the density of states, per eV and atom and averaged over about 0.1 eV, is highest (0.78) at +1.35 eV. Within 1.5 eV of the Fermi level it is lowest (0.32) at +0.80 eV.", "The remaining notes are on the crystal's structure and ground state.", "Another structure of this formula, one from Alexandria in space group R3m, lies 13 meV per atom below the crystal."]}, "run_times": {"this_property": ["Our DFT code, r²SCAN single point with density of states (12 atoms, 256 k-points, 1,568-point k-mesh for the density of states): 23 s on 16 vCPUs (AMD EPYC)."]}}